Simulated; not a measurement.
{"series": "Ions by the loss of cod from Ru(allyl)ₙ(cod), in the gas", "what_changes": "the number of allyl ligands, n", "about": "These values are gathered from the members' own records, and the series may have further members that aren't given here. A pair of members is compared in the methods that have both. The methods disagree on it if two put it in opposite orders, each by more than any stated margin, and it's otherwise too close to tell if one is within that margin. Signs are counted likewise. A percentage is null where the mean size is within the margin. Agreement between methods doesn't show that they're right.", "quantities": [{"quantity": "the threshold at 0 K of dissociative ionisation, in eV", "methods_and_checks": ["A threshold is the least energy that an electron has to bring for the parts at rest, with no barrier or resonance calculated, and a negative one means that the step gives out energy. Single points in PySCF, in a triple-zeta basis with diffuse functions (quadruple zeta for CCSD(T)), on ωB97X-D3(BJ) structures, with a shared spin–orbit shift and, unless the value is vertical, zero-point energy. A member may never have been made. Each ion has the lowest form that any start reached. Other isomers weren't searched for, and may lie lower. The check that follows covers only the members that are marked as within it. On 16 measured thresholds of dissociative ionisation (of halomethanes, three hydrides and three carbonyls), ωB97M-V is off by a mean of 0.25 eV (2.1%), which passes the limit of 3% that was set beforehand, as do its trends."], "members": [{"member": "e⁻ + Ru(cod) → Ru⁺ + cod + 2 e⁻", "note": "ωB97M-V lies 0.54 eV outside the other functionals' range for this value, so the main value is unsure. In smaller compounds of transition metals where it did so, CCSD(T) usually lay towards the others. One determinant may give only part of the spin–orbit lowering of the free Ru⁺, so thresholds that produce it may be too high.", "ωB97M-V": 9.77, "PBE0-D3(BJ)": 10.31, "r²SCAN-D4": 10.81, "B2GP-PLYP-D3(BJ)": 10.58}, {"member": "e⁻ + Ru(allyl)(cod) → Ru(allyl)⁺ + cod + 2 e⁻", "ωB97M-V": 9.42, "PBE0-D3(BJ)": 9.62, "r²SCAN-D4": 9.9, "B2GP-PLYP-D3(BJ)": 9.95}, {"member": "e⁻ + Ru(allyl)2(cod) → Ru(allyl)2⁺ + cod + 2 e⁻", "ωB97M-V": 8.8, "PBE0-D3(BJ)": 8.83, "r²SCAN-D4": 8.93, "B2GP-PLYP-D3(BJ)": 9.45}], "agreement": {"margin": 0.05, "all methods": {"on_each_member's_sign": {"agree": 3, "disagree": 0}, "on_each_pair's_order": {"agree": 3, "disagree": 0}}, "PBE0-D3(BJ) against ωB97M-V": {"on_each_member's_sign": {"agree": 3, "disagree": 0}, "on_each_pair's_order": {"agree": 3, "disagree": 0}, "mean_difference": 0.257, "mean_absolute_difference_as_percent_of_the_mean_size": 2.8, "mean_absolute_difference_in_changes_between_members_as_percent_of_their_mean_size": 52.6}, "r²SCAN-D4 against ωB97M-V": {"on_each_member's_sign": {"agree": 3, "disagree": 0}, "on_each_pair's_order": {"agree": 3, "disagree": 0}, "mean_difference": 0.55, "mean_absolute_difference_as_percent_of_the_mean_size": 5.9, "mean_absolute_difference_in_changes_between_members_as_percent_of_their_mean_size": 93.8}, "B2GP-PLYP-D3(BJ) against ωB97M-V": {"on_each_member's_sign": {"agree": 3, "disagree": 0}, "on_each_pair's_order": {"agree": 3, "disagree": 0}, "mean_difference": 0.663, "mean_absolute_difference_as_percent_of_the_mean_size": 7.1, "mean_absolute_difference_in_changes_between_members_as_percent_of_their_mean_size": 28.9}}}, {"quantity": "the threshold at 0 K of dissociative attachment, with the electron on what remains, in eV", "methods_and_checks": ["A threshold is the least energy that an electron has to bring for the parts at rest, with no barrier or resonance calculated, and a negative one means that the step gives out energy. Single points in PySCF, in a triple-zeta basis with diffuse functions (quadruple zeta for CCSD(T)), on ωB97X-D3(BJ) structures, with a shared spin–orbit shift and, unless the value is vertical, zero-point energy. A member may never have been made. Each ion has the lowest form that any start reached. Other isomers weren't searched for, and may lie lower. Thresholds of attachment aren't checked against measurements."], "members": [{"member": "e⁻ + Ru(cod) → Ru⁻ + cod", "note": "One determinant may give only part of the spin–orbit lowering of the free Ru⁻, so thresholds that produce it may be too high.", "ωB97M-V": 1.95, "PBE0-D3(BJ)": 2.23, "r²SCAN-D4": 2.45, "B2GP-PLYP-D3(BJ)": 2.56}, {"member": "e⁻ + Ru(allyl)(cod) → Ru(allyl)⁻ + cod", "note": "The triplet of Ru(allyl)⁻ lies too close to its singlet to be sure of its spin. In ωB97M-V, Ru(allyl)⁻ is a mixture of spins (⟨S²⟩ is 0.88, against 0.00 for a pure singlet), and no energy is corrected for that. Its own record has more doubts.", "ωB97M-V": 2.65, "PBE0-D3(BJ)": 2.76, "r²SCAN-D4": 2.9, "B2GP-PLYP-D3(BJ)": 2.98}, {"member": "e⁻ + Ru(allyl)2(cod) → Ru(allyl)2⁻ + cod", "ωB97M-V": 1.21, "PBE0-D3(BJ)": 1.24, "r²SCAN-D4": 1.27, "B2GP-PLYP-D3(BJ)": 1.67}], "agreement": {"margin": 0.05, "all methods": {"on_each_member's_sign": {"agree": 3, "disagree": 0}, "on_each_pair's_order": {"agree": 3, "disagree": 0}}, "PBE0-D3(BJ) against ωB97M-V": {"on_each_member's_sign": {"agree": 3, "disagree": 0}, "on_each_pair's_order": {"agree": 3, "disagree": 0}, "mean_difference": 0.14, "mean_absolute_difference_as_percent_of_the_mean_size": 7.2, "mean_absolute_difference_in_changes_between_members_as_percent_of_their_mean_size": 17.4}, "r²SCAN-D4 against ωB97M-V": {"on_each_member's_sign": {"agree": 3, "disagree": 0}, "on_each_pair's_order": {"agree": 3, "disagree": 0}, "mean_difference": 0.27, "mean_absolute_difference_as_percent_of_the_mean_size": 13.9, "mean_absolute_difference_in_changes_between_members_as_percent_of_their_mean_size": 30.6}, "B2GP-PLYP-D3(BJ) against ωB97M-V": {"on_each_member's_sign": {"agree": 3, "disagree": 0}, "on_each_pair's_order": {"agree": 3, "disagree": 0}, "mean_difference": 0.467, "mean_absolute_difference_as_percent_of_the_mean_size": 24.1, "mean_absolute_difference_in_changes_between_members_as_percent_of_their_mean_size": 19.4}}}]}